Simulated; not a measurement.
{"formula": "Zr6Pd7Al16", "space_group": "Fm-3m", "property": "optical response and colour of a metal", "method": {"name": "r²SCAN", "program": "dft", "known_error": "In our tests on 21 metals, its reflectance near 633 nm missed the measured one by 4 percentage points in the median, but by 19 to 28 in copper, TiN and AuAl₂, and in an earlier test by 38 in VN."}, "notes": ["The spectrum is that of independent particles, without local fields or spin–orbit coupling. The free electrons' damping isn't calculated, but taken as 0.1 eV. The transitions between bands are smeared by 0.1 eV, and their lifetimes, which would smooth peaks and dips, are left out.", "A reflectance is a flat surface's at normal incidence, and the colour is that of its mirror reflection in daylight. They and ε are means over polarisations. The film is free-standing and has that mean ε, and the sunlight is AM1.5G. The sphere is far smaller than the wavelength, and a value for a range is a mean over photon energy.", "The lowest plasmon is taken as the first energy at which ε₁ rises through zero with an ε₂ under 2, or under 5 if that zero is sharp. The strongest peak of energy loss can lie far higher. Over 8 eV ε₁ often grazes zero, so the plasmon can be many eV wide, and another zero could have counted. Its energy hasn't been tested against measurement."], "values": {"unscreened_plasma_energy_of_free_electrons_eV": 2.72, "lowest_plasmon_eV": 17.18, "interband_onset_eV": null, "reflectance_percent": {"450 nm": 52, "550 nm": 54, "633 nm": 54, "650 nm": 54}, "permittivity_at_633_nm": {"ε1": 6.2, "ε2": 25}, "interband_ε2": {"0.5 eV": 41, "0.75 eV": 24, "1 eV": 23, "1.25 eV": 24, "1.5 eV": 28, "2 eV": 25, "3 eV": 15, "5 eV": 11}, "colour_CIELAB": {"L*": 79, "a*": -1, "b*": 1, "C*": 1}, "sunlight_absorbed_by_an_opaque_piece_percent": 46, "daylight_through_a_10_nm_film_percent": 19, "absorption_of_a_small_sphere_in_water_um2_per_um3": {"400 to 700 nm": 13, "700 to 1350 nm": 4.4}, "mean_interband_ε2_from_800_to_2500_nm": 25}, "structure": {"cell": {"a": 12.369}, "sites": [["Zr", "24e", 0.3126, 0, 0], ["Pd", "4a", 0, 0, 0], ["Pd", "24d", 0, 0.25, 0.25], ["Al", "32f", 0.1203, 0.1203, 0.1203], ["Al", "32f", 0.3334, 0.3334, 0.3334]], "relaxed_in": "r²SCAN", "starting_structure": "a calculated one from the Materials Project"}, "ground_state": {"method": "r²SCAN", "program": "dft", "energy_above_hull_meV_per_atom": 0, "magnetic_order": "none"}, "notes_on_the_results": {"notes": ["The mean ε₁ first rises through zero at 0.72 eV, but with an ε₂ of 25 that is too damped to count as a plasmon. The lowest zero that is sharp, or has little loss, is the plasmon at 17.18 eV.", "The mean ε₂ of the transitions between bands is already over 1 at 0.3 eV, the lowest energy that is looked at, so no onset is given. A clear window, in which it stays under 1 just above the plasmon, is looked for only where the plasmon lies under 5 eV.", "The absorption of a small sphere of it in water has no strong, clear peak between 0.5 and 5 eV, but rises to 50 μm² per μm³ by 5 eV. The sphere's plasmon needs ε₁ near −3.5 and a small ε₂."]}, "run_times": {"this_property": ["r²SCAN single point with independent-particle optics (29 atoms, 5×5×5 k-mesh, 206 empty bands): 27 min on 4 vCPUs (AMD EPYC)."]}}